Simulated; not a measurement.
{"formula": "Sr2PtCu3", "space_group": "Pmm2", "property": "orbital make-up of the electronic states", "method": {"name": "r²SCAN, with Löwdin's projections of the states", "program": "our DFT code", "known_error": "In our tests on 61 crystals, our DFT code and VASP agreed within 0.05 eV on a centre and 1 point on a share nine times in ten, but another choice of orbitals often changes a share by 10 to 60% of itself, and typically moves a centre by 0.1 eV, or by 0.3 for an early metal's d and 0.7 for a metal's p."}, "notes": ["Our DFT code projects the states on free atoms' orbitals, made orthogonal by Löwdin's method, and our own script averages over energy, so counts and shares are approximate.", "A shell's centre is the mean energy of the middle 80% of its filled states, over all its element's atoms, and its marks are the means around their 10% and 90% points. Its count includes its share of the bonds, so a formally empty shell has one too.", "Energies are from the Fermi level, and states are counted down to −12 eV. A shell may have gaps between its marks, so its centre is a mean and needn't be a level. Weight in a distant band can pull a mark far out, and the centre too.", "Densities of states are of both spins, and are converged to about 5%, except beside narrow peaks and in dips. Those at the Fermi level are averaged over about 0.1 eV, so beside a steep edge they take in its tail.", "The empty d shell of Sr is projected on for the shares, and not for the counts.", "The d shell of Sr is wide enough to take in part of the neighbours' states, so its weight at the Fermi level can be too high.", "These states are calculated without spin–orbit coupling, which would split Pt 5d."], "caution": "Some of these results are doubtful; see the notes after them.", "structure": {"cell": {"a": 4.231, "b": 4.263, "c": 7.383}, "sites": [["Sr", "1a", 0, 0, 0], ["Sr", "1b", 0, 0.5, 0.4815], ["Pt", "1c", 0.5, 0, 0.3259], ["Cu", "1c", 0.5, 0, 0.6634], ["Cu", "1d", 0.5, 0.5, 0.1499], ["Cu", "1d", 0.5, 0.5, 0.8228]], "relaxed_in": "r²SCAN", "starting_structure": "a calculated one from the Alexandria database"}, "values": {"filled_shells": {"Pt 5d": {"electrons_per_atom": 9.5, "centre_eV": -2.85, "lower_mark_eV": -4.1, "upper_mark_eV": -1.5}, "Cu 3d": {"electrons_per_atom": 9.8, "centre_eV": -2.76, "lower_mark_eV": -3.6, "upper_mark_eV": -1.8}}, "states_at_the_fermi_level_per_eV_per_atom": 0.35, "mean_states_per_eV_per_atom_in_ranges_from_the_fermi_level": {"−1.5 to 0 eV": 0.38, "−0.3 to 0 eV": 0.4, "0 to 0.3 eV": 0.28, "0 to 1.5 eV": 0.46}, "shares_at_the_fermi_level_percent": {"Sr 4d": 34, "Cu 3d": 14, "Pt 5d": 11, "the rest": 42}, "states_at_the_fermi_level_per_eV_per_atom_of_its_element": {"Sr 4d": 0.36, "Pt 5d": 0.23, "Cu 3d": 0.096}}, "ground_state": {"method": "r²SCAN", "program": "our DFT code", "energy_above_hull_meV_per_atom": 60, "magnetic_order": "none"}, "notes_on_the_results": {"notes": ["Within 1.5 eV of the Fermi level the density of states, per eV and atom and averaged over about 0.1 eV, is highest (0.73) at the upper end of that range. Within 1.5 eV of the Fermi level it is lowest (0.13) at −1.25 eV.", "The rest of the states lies in shells that aren't named, such as most elements' outer s, or in no orbital, as between the atoms. At the Fermi level it is so large that the named shells are a poor description. Most metals' empty p shells aren't projected on, so their neighbours' counts and shares take in part of that weight."]}, "run_times": {"this_property": ["Our DFT code, r²SCAN single point with density of states, 2 runs (6 atoms, 360 k-points, 2,304-point k-mesh for the density of states): 28 to 29 s each on 16 vCPUs (AMD EPYC).", "Of these, the runs added for the analysis of the shells (methods run: r²SCAN) used 7.5 vCPU-minutes.", "Of these, the runs added for the analysis of the Fermi level (methods run: r²SCAN) used 7.7 vCPU-minutes.", "A calculation may also rest on runs that weren't added for it."]}}